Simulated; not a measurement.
{"reaction": "WOF4(NCMe) → WOF4 + MeCN", "what": "Loss of NCMe from (acetonitrile)tetrafluorooxotungsten as a neutral molecule, in the gas", "ligands": {"NCMe": "acetonitrile"}, "about": "Each species is calculated as one uncharged molecule in vacuum, in its lowest form found, whatever its form in a real solid, liquid or vapour. Molecules are chosen to fill series, and some have never been made.", "series": ["Loss of L from WOF4L as a neutral molecule, in the gas"], "method": {"program": "The DFT code, in Gaussian basis sets, with all electrons and scalar relativity (X2C).", "structures": "Shapes, conformers and spins were searched with the learned potential OrbMol-v2. The lowest few of each spin were then relaxed in PBE0-D3(BJ), which also gave the harmonic vibrations. That used x2c-TZVPPall on C and H, and the energies' basis on other atoms.", "energies": "Single points on those structures, each with a search for lower electronic states, in x2c-TZVPPall (quadruple zeta from K on) with added diffuse functions, and with no counterpoise correction. Open shells are unrestricted, and so is a singlet where that lowers it. Each species has the spin that is lowest in ωB97M-V, which is the main method. ωB97M(2) is a double hybrid.", "CCSD(T)": "On restricted Hartree–Fock orbitals, in x2c-TZVPPall, plus MP2's change on going to x2c-QZVPPall with added diffuse functions. Hf to Hg instead have cc-pwCVTZ-PP and cc-pwCVQZ-PP, with core potentials. The valence is correlated, with any shells just under it, and the rest is frozen. It isn't extrapolated to a complete basis.", "thermal_terms": "An ideal gas at 1 bar, of rigid rotors with PBE0-D3(BJ)'s unscaled harmonic vibrations. The entropy of modes under about 100 cm⁻¹ is damped by Grimme's formula. Only one conformer counts, so entropies and free energies of floppy molecules are rough. All the methods share these terms, and the spin–orbit shift.", "charges_and_bond_orders": "Intrinsic charges and spin populations come from the DFT code's own form of intrinsic atomic orbitals, and bond orders are Wiberg–Mayer indices in similar orbitals.", "spin_orbit_coupling": "Its shift is that of self-consistent two-component PBE0, in a triple-zeta basis with spin–orbit core potentials on heavy atoms. A light degenerate radical has its first-order lowering instead, and a free F, Cl or Br atom has its hydride's shift plus that lowering (an atom's from the DFT code's built-in PBE atom)."}, "check_against_measurements": "On 25 measured binding enthalpies of neutral ligands (mostly CO on transition metals, and amines and ethers on group 13), ωB97M-V is off by a mean of 13 kJ/mol (12%), and misses the marks that were set beforehand. Its changes between like molecules are 52% off, and 23 of the 27 clear ones have the right sign. The other methods' mean errors are PBE0-D3(BJ) 14% (a miss), r²SCAN-D4 17% (a miss), ωB97M(2) 27% (a miss), CCSD(T) 9.9% on 18. CCSD(T)'s leaves out 2 cases with a free Cu atom or opposed spins, withheld by a rule made after this check showed that such values can be far off.", "check_of_the_search": "Of 139 random reactions that were searched again, with 2.5 times the effort and other random starts, 0 of 263 species and 2 of 32 saddles came out over 4 kJ/mol lower. The largest fall in a barrier was 41 kJ/mol (13%). The reaction enthalpies moved by a mean of 0.1 kJ/mol (0.04%). That leaves out 1 whose repeat hadn't ended.", "products_less_reactants": {"enthalpy_at_298_K_kJ_per_mol": {"ωB97M-V": 74.1, "PBE0-D3(BJ)": 70.3, "r²SCAN-D4": 72.4, "ωB97M(2)": 77.6, "CCSD(T)": 77.2}, "agreement": "The 5 values agree on its sign. They span 7 kJ/mol, or 10% of ωB97M-V's.", "its_parts_kJ_per_mol": {"ωB97M-V electronic energy": 80.1, "spin–orbit shift": -0.5, "PBE0-D3(BJ) zero-point energy": -4.1, "heating to 298 K": -1.4}, "PBE0-D3(BJ)_entropy_at_298_K_J_per_mol_K": 139, "ωB97M-V_Gibbs_energy_at_1_bar_kJ_per_mol": {"298 K": 33, "500 K": 3, "700 K": -27}, "D3(BJ)_dispersion's_part_of_PBE0's_value_kJ_per_mol": 7.8}, "the_broken_bond_in_PBE0-D3(BJ)": {"ligand": "NCMe", "distances_Å": {"W–N": 2.426}, "bond_order": 0.2, "relaxed_force_constant_N_per_m": 61, "ligand's_intrinsic_charge_e": 0.13, "ligand's_Bader_charge_e": 0.07, "electronic_energy_to_part_the_unrelaxed_fragments_kJ_per_mol": 90, "their_relaxation_afterwards_kJ_per_mol": {"the rest": -13, "the ligand": 0}}, "ceilings_on_the_rate": {"method": "A rough ceiling, as no path was searched: the equilibrium constant, times the rate at which the two products would rejoin if every collision of hard spheres 5 Å across did so, and at most kT/h. A barrier to rejoining, a change of spin or the need to line up makes the real rate lower, perhaps by powers of ten. It's the forward rate alone, in the high-pressure limit, so a small molecule at a reactor's pressure can be far slower, and a surface far faster. The rates aren't checked against measurements, and an error of 10 kJ/mol changes one 8-fold at 300 °C. The methods share their entropies, whose error can be tenfold too, and isn't in the spread.", "200 °C": {"log10_of_the_rate_per_s": {"ωB97M-V": 9.1, "PBE0-D3(BJ)": 9.5, "r²SCAN-D4": 9.3, "ωB97M(2)": 8.7, "CCSD(T)": 8.7}, "spread_across_methods_in_powers_of_ten": 0.8, "in_ωB97M-V": {"set_by": "the products' parting", "ΔH_kJ_per_mol": 71, "log10_of_the_prefactor_of_exp(−ΔH/RT)_per_s": 17.0}}, "300 °C": {"log10_of_the_rate_per_s": {"ωB97M-V": 10.5, "PBE0-D3(BJ)": 10.9, "r²SCAN-D4": 10.7, "ωB97M(2)": 10.2, "CCSD(T)": 10.2}, "spread_across_methods_in_powers_of_ten": 0.7, "in_ωB97M-V": {"set_by": "the products' parting", "ΔH_kJ_per_mol": 70, "log10_of_the_prefactor_of_exp(−ΔH/RT)_per_s": 16.9}}, "400 °C": {"log10_of_the_rate_per_s": {"ωB97M-V": 11.5, "PBE0-D3(BJ)": 11.8, "r²SCAN-D4": 11.7, "ωB97M(2)": 11.2, "CCSD(T)": 11.3}, "spread_across_methods_in_powers_of_ten": 0.6, "in_ωB97M-V": {"set_by": "the products' parting", "ΔH_kJ_per_mol": 68, "log10_of_the_prefactor_of_exp(−ΔH/RT)_per_s": 16.8}}}, "species": [{"species": "WOF4(NCMe)", "name": "(acetonitrile)tetrafluorooxotungsten", "formula": "C2H3F4NOW", "spin": "singlet", "starts_relaxed": {"by the learned potential": 48, "by DFT, until clearly higher": 1}, "in_PBE0-D3(BJ)": {"bonds_to_the_centre": [{"ligand": "O", "count": 1, "distances_Å": {"W–O": 1.672}, "bond_order": 1.94, "relaxed_force_constant_N_per_m": 1012, "ligand's_intrinsic_charge_e": -0.49}, {"ligand": "F", "count": 4, "distances_Å": {"W–F": 1.856}, "bond_order": 0.74, "relaxed_force_constant_N_per_m": 451, "ligand's_intrinsic_charge_e": -0.47}, {"ligand": "NCMe", "count": 1, "distances_Å": {"W–N": 2.426}, "bond_order": 0.2, "relaxed_force_constant_N_per_m": 61, "ligand's_intrinsic_charge_e": 0.13}], "angles_degrees": {"F–W–F": [88, 158], "F–W–N": [79], "F–W–O": [101], "N–W–O": [180]}, "centre's_charge_e": {"intrinsic": 2.25, "Bader": 3.31}, "dipole_moment_D": 8.05, "highest_filled_level_eV": -10.38, "orbital_gap_eV": 7.57, "zero_point_energy_kJ_per_mol": 157.2, "entropy_at_298_K_J_per_mol_K": 444, "strongest_harmonic_infrared_bands_[cm⁻¹,km/mol]": [[232, 40], [266, 36], [675, 475], [1090, 192], [2442, 97]], "atoms_Å": "W 0.000 0.000 0.000; O -0.405 -0.526 -1.534; F 0.999 1.513 -0.398; F -1.428 1.124 0.376; F -0.827 -1.291 1.046; F 1.599 -0.901 0.272; C 1.210 1.561 4.606; C 0.863 1.115 3.278; N 0.588 0.761 2.227; H 1.102 0.735 5.309; H 0.550 2.376 4.903; H 2.242 1.911 4.617"}}, {"species": "WOF4", "name": "tetrafluorooxotungsten", "formula": "F4OW", "spin": "singlet", "starts_relaxed": {"by the learned potential": 16, "by DFT, until clearly higher": 3}, "in_PBE0-D3(BJ)": {"bonds_to_the_centre": [{"ligand": "O", "count": 1, "distances_Å": {"W–O": 1.666}, "bond_order": 1.96, "relaxed_force_constant_N_per_m": 1038, "ligand's_intrinsic_charge_e": -0.49}, {"ligand": "F", "count": 4, "distances_Å": {"W–F": 1.843}, "bond_order": 0.77, "relaxed_force_constant_N_per_m": 486, "ligand's_intrinsic_charge_e": -0.45}], "angles_degrees": {"F–W–F": [86, 149], "F–W–O": [105]}, "centre's_charge_e": {"intrinsic": 2.3, "Bader": 3.28}, "dipole_moment_D": 0.4, "highest_filled_level_eV": -11.69, "orbital_gap_eV": 7.7, "zero_point_energy_kJ_per_mol": 34.0, "entropy_at_298_K_J_per_mol_K": 340, "strongest_harmonic_infrared_bands_[cm⁻¹,km/mol]": [[239, 43], [302, 13], [705, 451], [744, 46], [1106, 109]], "atoms_Å": "W 0.000 0.000 0.000; O -1.034 -1.286 0.222; F -0.773 1.410 0.900; F 1.381 -0.655 -1.030; F -0.579 0.834 -1.538; F 1.187 -0.078 1.408"}}, {"species": "MeCN", "name": "acetonitrile", "formula": "C2H3N", "smiles": "CC#N", "spin": "singlet"}], "run_times": ["search over shapes, conformers and spins, with the learned potential OrbMol-v2, 3 runs (6 to 12 atoms): 12 to 78 s each on 4 vCPUs (AMD EPYC).", "PBE0-D3(BJ) relaxations and vibrations, in the DFT code (12 atoms): 255 s on 8 vCPUs (AMD EPYC).", "single points in four functionals, with PBE0's charges and bond orders, in the DFT code (12 atoms): 131 s on 8 vCPUs (AMD EPYC).", "PBE0-D3(BJ) relaxations and vibrations, in the DFT code, 2 runs (6 atoms): 22 to 369 s each on 4 vCPUs (AMD EPYC).", "single points in four functionals, with PBE0's charges and bond orders, in the DFT code, 2 runs (6 atoms): 14 to 45 s each on 4 vCPUs (AMD EPYC).", "PBE0 single points without and with spin–orbit coupling, in the DFT code, 3 runs (6 to 12 atoms): 4 to 32 s each on 4 vCPUs (AMD EPYC).", "CCSD(T) in a triple-zeta basis, and MP2 in a quadruple-zeta one, in the DFT code, 2 runs (6 to 12 atoms): 30 to 408 s each on 16 vCPUs (AMD EPYC).", "CCSD(T) in a triple-zeta basis, and MP2 in a quadruple-zeta one, in the DFT code (6 atoms): 6 s on 4 vCPUs (AMD EPYC).", "PBE0-D3(BJ) single points of the two unrelaxed fragments, in the DFT code (6 atoms): 22 s on 4 vCPUs (AMD EPYC)."]}